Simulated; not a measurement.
{"formula": "Hg2P2O7·2H2O", "space_group": "P-1", "property": "Bader charges", "method": {"name": "r²SCAN, with Bader's analysis of the density", "program": "our DFT code", "known_error": "In our tests on over 100 crystals, our DFT code's and VASP's mean charges of an element differed by 0.01 e in the median, and by about 0.3 e at most, in perchlorates, where our DFT code's match a calculation with all the electrons."}, "notes": ["Sites are numbered by element in the order of the structure's list, and are given only where an element's atoms differ by 0.05 e or more.", "A Bader charge is not an oxidation state: in a salt it's usually smaller, and in an alloy it also counts how the atoms share the space.", "Our own script averages the atoms' charges, and gives any maximum of the density on a bond between two like atoms of a non-metal or metalloid to those atoms.", "The values leave out spin–orbit coupling.", "The remaining notes are on the crystal's structure and ground state.", "The gap in r²SCAN is typically 20 to 30% too narrow, by our tests."], "values": {"mean_charges_e": {"Hg": 1.26, "H": 0.63, "P": 3.86, "O": -1.42}, "charges_of_unlike_sites_e": {"O1": -1.44, "O2": -1.23, "O3": -1.42, "O4": -1.45, "O5": -1.6, "O6": -1.21, "O7": -1.45, "O8": -1.47, "O9": -1.49}, "mean_basin_volumes_Å3": {"Hg": 18.5, "H": 1.8, "P": 2.9, "O": 15.3}}, "structure": {"cell": {"a": 6.949, "b": 7.444, "c": 7.968, "alpha": 84.65, "beta": 75.13, "gamma": 72.69}, "sites": [["Hg", "2i", 0.1938, 0.2275, 0.0246], ["Hg", "2i", 0.2571, 0.6398, 0.255], ["H", "2i", 0.1737, 0.279, 0.5143], ["H", "2i", 0.189, 0.1088, 0.6444], ["H", "2i", 0.2051, 0.0384, 0.3721], ["H", "2i", 0.4246, 0.9646, 0.2493], ["P", "2i", 0.2244, 0.5351, 0.6875], ["P", "2i", 0.3306, 0.7965, 0.86], ["O", "2i", 0.0072, 0.4321, 0.2269], ["O", "2i", 0.1171, 0.1725, 0.555], ["O", "2i", 0.1622, 0.7646, 0.018], ["O", "2i", 0.2718, 0.4866, 0.4975], ["O", "2i", 0.2746, 0.7331, 0.694], ["O", "2i", 0.2783, 0.9738, 0.2605], ["O", "2i", 0.3109, 0.0068, 0.8211], ["O", "2i", 0.3613, 0.3874, 0.7841], ["O", "2i", 0.4526, 0.315, 0.1316]], "relaxed_in": "r²SCAN", "starting_structure": "a measured one from the Crystallography Open Database"}, "ground_state": {"method": "r²SCAN", "program": "our DFT code", "energy_above_hull_meV_per_atom": 5, "magnetic_order": "none"}, "run_times": {"this_property": ["Our DFT code, r²SCAN single point with Bader charges (34 atoms, 120 k-points): 50 s on 16 vCPUs (AMD EPYC)."]}}